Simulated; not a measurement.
{"formula": "Ta2NiSe6", "space_group": "C2/m", "property": "one free layer's structure and bands, and the energy to peel it off the crystal", "method": {"name": "r²SCAN+rVV10", "program": "dft", "known_error": "In our tests its exfoliation energies lay within the wide scatter of measurements for three crystals and 35% under the one measurement for a fourth, and of gapless layers only graphene has been compared, whose work function it put 0.3 eV too low."}, "notes": ["The layer's values leave out spin–orbit coupling.", "The shortest contact between the crystal's layers is Se–Se.", "The layer was relaxed with about 14 Å of vacuum between its images, keeping its symmetry, and wasn't tested for distortions or unstable vibrations. Its cell is converged to about 0.3% by its stress, with any steps made between relaxations in fixed cells.", "The space group and the ground state are the bulk crystal's, as are the sizes of the errors in the later notes, though their warnings about the method hold for the layer too."], "caution": "Some of these results are doubtful; see the notes after them.", "structure": {"free_layer": {"layer_group_in_its_standard_setting": "c2/m11", "cell": {"a": 3.392, "b": 9.393, "gamma": 100.4}, "columns": ["element", "x", "y", "height_Å"], "atoms": [["Ni", 0.0, 0.0, 0.0], ["Ta", 0.3532, 0.7063, -0.458], ["Ta", 0.6469, 0.2937, 0.458], ["Se", 0.9269, 0.8538, -1.883], ["Se", 0.7572, 0.5143, -1.378], ["Se", 0.1021, 0.2041, -1.343], ["Se", 0.8979, 0.7959, 1.343], ["Se", 0.2428, 0.4857, 1.378], ["Se", 0.0731, 0.1462, 1.883]], "relaxed_in": "r²SCAN+rVV10"}, "bulk_crystal": {"cell": {"a": 12.641, "b": 3.394, "c": 10.414, "beta": 118.27}, "sites": [["Ni", "2a", 0, 0, 0], ["Ta", "4i", 0.3218, 0, 0.7128], ["Se", "4i", 0.0037, 0, 0.2255], ["Se", "4i", 0.2077, 0, 0.1184], ["Se", "4i", 0.3411, 0, 0.4621]], "relaxed_in": "r²SCAN+rVV10", "starting_structure": "a calculated one from the Alexandria database"}}, "values": {"exfoliation_energy_meV_per_Å2": 21.3, "exfoliation_energy_meV_per_atom": 75, "layer_band_gap_eV": 0.0, "layer_states_at_fermi_level_per_eV_per_atom": 0.18, "layer_band_overlap_eV": 0.49, "layer_work_function_eV": 5.28, "layer_magnetic_order": "none", "layer_thickness_between_outermost_nuclei_Å": 3.77, "layer_strain_when_freed_percent": {"least": -0.4, "greatest": -0.1}, "layer_spacing_in_the_crystal_Å": 6.25, "shortest_contact_between_layers_Å": 3.55}, "ground_state": {"method": "r²SCAN+rVV10", "program": "dft", "energy_above_hull_meV_per_atom": 10, "magnetic_order": "none"}, "notes_on_the_results": {"notes": ["The layer's bands overlap only slightly, and the method makes gaps too narrow, so the real layer may have one."]}, "run_times": {"this_property": ["r²SCAN+rVV10 single point, 14 runs (9 atoms): from 13 s (96 k-points, cell with vacuum) to 52 s (1,056 k-points) on 16 vCPUs (AMD EPYC), summing to 8.1 min.", "r²SCAN+rVV10 relaxation in a fixed cell, 4 runs (9 atoms, 96 k-points, cell with vacuum): from 14 s to 22 s (both of those: 5 steps) on 16 vCPUs (AMD EPYC), summing to 73 s.", "r²SCAN+rVV10 single point with band energies, 2 runs (9 atoms, 96 k-points, cell with vacuum): 17 s (bands at 28 k-points) and 20 s (bands at 114 k-points) on 16 vCPUs (AMD EPYC).", "Together these used 2.7 vCPU-hours."]}}